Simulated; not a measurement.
{"formula": "La2Si2O7", "space_group": "C2/m", "property": "spin–orbit splittings at the band edges", "method": {"name": "r²SCAN with spin–orbit coupling", "program": "dft", "known_error": "In our tests on 11 semiconductors with no atom heavier than tellurium, r²SCAN's split-off energies were typically 5% under the measured ones (in Carrier and Wei, arXiv:cond-mat/0403409), while its gaps are usually too narrow, and its spin splittings have had only one test against measurement (Sakano et al., arXiv:1205.3005)."}, "notes": ["The bands, and so the gap, were made self-consistent with spin–orbit coupling, with no atom moved.", "The crystal has an inversion, which with time reversal keeps every level twofold, so no band's spins are split.", "Coordinates of k are in the reciprocal axes of the conventional cell.", "The remaining notes are on the crystal's structure and ground state.", "The gap in r²SCAN is typically 20 to 30% too narrow, by our tests."], "caution": "The crystal's structure or ground state is in some doubt; see the notes after the results.", "structure": {"cell": {"a": 7.269, "b": 9.497, "c": 4.771, "beta": 100.81}, "sites": [["La", "4g", 0, 0.3029, 0], ["Si", "4i", 0.2116, 0, 0.4194], ["O", "2c", 0, 0, 0.5], ["O", "4i", 0.3647, 0, 0.7146], ["O", "8j", 0.2344, 0.1415, 0.2347]], "relaxed_in": "r²SCAN", "starting_structure": "a calculated one from the Alexandria database"}, "values": {"r²SCAN_gap_without_the_coupling_eV": 5.09, "r²SCAN_gap_with_the_coupling_eV": 5.09, "valence_top_at": "zone-boundary point k = (0, 0, 0.5)", "conduction_bottom_at": "Γ", "valence_spin_splitting_meV": 0, "valence_spin_splitting_coefficient_α_eV_Å": 0, "conduction_spin_splitting_meV": 0, "conduction_spin_splitting_coefficient_α_eV_Å": 0}, "ground_state": {"method": "r²SCAN", "program": "dft", "energy_above_hull_meV_per_atom": 62, "magnetic_order": "none"}, "notes_on_the_results": {"notes": ["Without the coupling, neither edge is a threefold level that lies clear of the other bands, so no split-off energy is given.", "The remaining notes are on the crystal's structure and ground state.", "The crystal lies 62 meV per atom above another structure of this formula, in space group P4_1."]}, "run_times": {"this_property": ["r²SCAN+SOC single point with band energies (11 atoms, 75 k-points, with a search for the band edges over many further k-points): 8 s on 16 vCPUs (AMD EPYC)."]}}